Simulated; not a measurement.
{"formula": "YPt2Si", "space_group": "Pnma", "property": "orbital make-up of the electronic states", "method": {"name": "r²SCAN, with Löwdin's projections of the states", "program": "our DFT code", "known_error": "In our tests on 61 crystals, our DFT code and VASP agreed within 0.05 eV on a centre and 1 point on a share nine times in ten, but another choice of orbitals often changes a share by 10 to 60% of itself, and typically moves a centre by 0.1 eV, or by 0.3 for an early metal's d and 0.7 for a metal's p."}, "notes": ["Our DFT code projects the states on free atoms' orbitals, made orthogonal by Löwdin's method, and our own script averages over energy, so counts and shares are approximate.", "A shell's centre is the mean energy of the middle 80% of its filled states, over all its element's atoms, and its marks are the means around their 10% and 90% points. Its count includes its share of the bonds, so a formally empty shell has one too.", "Energies are from the Fermi level, and states are counted down to −12 eV, or −17 for Y 4d and Si 3p. A shell may have gaps between its marks, so its centre is a mean and needn't be a level. Weight in a distant band can pull a mark far out, and the centre too.", "Densities of states are of both spins, and are converged to about 5%, except beside narrow peaks and in dips. Those at the Fermi level are averaged over about 0.1 eV, so beside a steep edge they take in its tail.", "The rest of the states lies in shells that aren't named, such as most elements' outer s, or in no orbital, as between the atoms. Most metals' empty p shells aren't projected on, so their neighbours' counts and shares take in part of that weight.", "The d shell of Y is wide enough to take in part of the neighbours' states, so its weight in the filled states and at the Fermi level can be too high.", "These states are calculated without spin–orbit coupling, which would split Pt 5d."], "caution": "The crystal's structure or ground state is in some doubt; see the notes after the results.", "structure": {"cell": {"a": 7.309, "b": 6.927, "c": 5.512}, "sites": [["Y", "4c", 0.0266, 0.25, 0.1367], ["Pt", "8d", 0.1801, 0.0512, 0.5916], ["Si", "4c", 0.3783, 0.25, 0.8634]], "relaxed_in": "r²SCAN", "starting_structure": "a calculated one from the Materials Project"}, "values": {"filled_shells": {"Y 4d": {"electrons_per_atom": 2.1, "centre_eV": -3.25, "lower_mark_eV": -7.4, "upper_mark_eV": -0.5}, "Pt 5d": {"electrons_per_atom": 9.0, "centre_eV": -3.91, "lower_mark_eV": -5.9, "upper_mark_eV": -2.0}, "Si 3p": {"electrons_per_atom": 2.9, "centre_eV": -4.42, "lower_mark_eV": -7.1, "upper_mark_eV": -1.0}}, "states_at_the_fermi_level_per_eV_per_atom": 0.37, "mean_states_per_eV_per_atom_in_ranges_from_the_fermi_level": {"−1.5 to 0 eV": 0.4, "−0.3 to 0 eV": 0.33, "0 to 0.3 eV": 0.4, "0 to 1.5 eV": 0.36}, "shares_at_the_fermi_level_percent": {"Y 4d": 33, "Pt 5d": 22, "Si 3p": 18, "the rest": 27}, "states_at_the_fermi_level_per_eV_per_atom_of_its_element": {"Y 4d": 0.49, "Pt 5d": 0.17, "Si 3p": 0.28}}, "ground_state": {"method": "r²SCAN", "program": "our DFT code", "energy_above_hull_meV_per_atom": 0, "magnetic_order": "none"}, "notes_on_the_results": {"notes": ["Within 1.5 eV of the Fermi level the density of states, per eV and atom and averaged over about 0.1 eV, is highest (0.53) at the lower end of that range. Within 1.5 eV of the Fermi level it is lowest (0.27) at +0.85 eV.", "The remaining notes are on the crystal's structure and ground state.", "Learned potentials relaxed some other structures of this formula and put them higher, and DFT didn't calculate them, so one may still be lower."]}, "run_times": {"this_property": ["Our DFT code, r²SCAN single point with density of states (16 atoms, 175 k-points, 1,080-point k-mesh for the density of states): 49 s on 16 vCPUs (AMD EPYC)."]}}